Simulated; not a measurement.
{"formula": "Ba3P4O13", "space_group": "P1", "property": "band gap under pressure", "method": {"name": "r²SCAN, from cells of slightly less and more volume with the shape and atoms relaxed, at 0 K", "program": "dft", "known_error": "In our tests of r²SCAN on nine mostly stiff crystals without moments, the gap's dE/d ln V was on average 1.0 eV from the measured one and its dE/dP 7 meV per GPa, though a soft crystal's error per GPa can be many times that."}, "notes": ["The remaining notes are on the crystal's structure and ground state.", "The gap in r²SCAN is typically 20 to 30% too narrow, by our tests."], "caution": "Some of these results are doubtful; see the notes after them.", "values": {"gap_slope_with_pressure_meV_per_GPa": null, "gap_slope_with_log_volume_eV": null, "least_direct_gap_slope_with_log_volume_eV": null, "hydrostatic_bulk_modulus_GPa": 51.5}, "structure": {"cell": {"a": 5.707, "b": 7.271, "c": 8.041, "alpha": 83.44, "beta": 75.96, "gamma": 70.61}, "sites": [["Ba", "1a", 0, 0, 0], ["Ba", "1a", 0.2882, 0.1737, 0.4493], ["Ba", "1a", 0.6488, 0.5931, 0.2227], ["P", "1a", 0.3073, 0.3934, 0.038], ["P", "1a", 0.6312, 0.7955, 0.762], ["P", "1a", 0.6443, 0.3769, 0.6998], ["P", "1a", 0.9709, 0.7796, 0.4226], ["O", "1a", 0.0354, 0.5618, 0.413], ["O", "1a", 0.1009, 0.2981, 0.1056], ["O", "1a", 0.1913, 0.8606, 0.3614], ["O", "1a", 0.2145, 0.6129, 0.0457], ["O", "1a", 0.3893, 0.9093, 0.7082], ["O", "1a", 0.4036, 0.3445, 0.8337], ["O", "1a", 0.5375, 0.2961, 0.1185], ["O", "1a", 0.5802, 0.4002, 0.5276], ["O", "1a", 0.6516, 0.8365, 0.9357], ["O", "1a", 0.6738, 0.5669, 0.7627], ["O", "1a", 0.7497, 0.8933, 0.3371], ["O", "1a", 0.871, 0.8255, 0.6281], ["O", "1a", 0.8818, 0.2176, 0.7213]], "relaxed_in": "r²SCAN", "starting_structure": "a calculated one from the Materials Project"}, "ground_state": {"method": "r²SCAN", "program": "dft", "energy_above_hull_meV_per_atom": 2, "band_gap_eV": 6.03, "magnetic_order": "none"}, "notes_on_the_results": {"notes": ["With 2% less and more volume (steps of 0.02 in ln V), and the shape and atoms relaxed, the pressure changes by +1.06 and −1.00 GPa, which is a bulk modulus of 51.5 GPa. Each 1% of volume changes a by 0.42%, b by 0.16% and c by 0.49%, and the angles too.", "The r²SCAN gap changes by +62 meV when squeezed and by −73 meV when stretched. Those make no single slope. The squeezed side alone gives a dE/d ln V of −3.10 eV and the stretched side −3.65, and neither counts as a result.", "The least direct gap changes by +68 meV when squeezed and by −77 meV when stretched. Those make no single slope. The squeezed side alone gives a dE/d ln V of −3.40 eV and the stretched side −3.84, and neither counts as a result."]}, "run_times": {"this_property": ["r²SCAN relaxation in a fixed cell, 11 runs (20 atoms, 140 k-points): from 38 s (4 steps) to 81 s (8 steps) on 16 vCPUs (AMD EPYC), summing to 11 min.", "r²SCAN single point with band energies, 3 runs (20 atoms, 36 k-points): from 14 s (bands at 75 k-points) to 19 s (bands at 74 k-points) on 16 vCPUs (AMD EPYC), summing to 51 s.", "Together these used 3.1 vCPU-hours."]}}